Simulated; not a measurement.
{"formula": "Nb3Al", "space_group": "Pm-3n", "property": "relaxed structure and ground state", "method": {"name": "PBE", "program": "VASP 6.6.1", "in_general": "The crystal is relaxed with density functional theory in VASP, a plane-wave PAW code, using PBE, a GGA functional, with spin. DFT starts from a learned potential's guess (PET-MAD or PET-OMat) where that lies near the starting structure, and from the starting structure too where the guess goes far. A few collinear magnetic orders are tried wherever a moment survives, and the relaxation keeps the starting symmetry unless such an order lowers it. All this is at 0 K, for perfectly ordered crystals, without zero-point energy, spin–orbit coupling, a Hubbard U or long-range dispersion forces. VASP gives the energies, forces and stresses, and our own optimiser moves the atoms and the cell, with the stress corrected for the finite cutoff."}, "values": {"volume_Å3_per_atom": 17.53, "density_g_per_cm3": 7.24, "formation_energy_eV_per_atom": -0.186, "band_gap_eV": 0.0, "magnetic_order": "none"}, "structure": {"cell": {"a": 5.196}, "sites": [["Nb", "6c", 0.25, 0, 0.5], ["Al", "2a", 0, 0, 0]], "relaxed_in": "PBE", "starting_structure": "a calculated one from the Materials Project", "before_relaxation": {"space_group": "Pm-3n", "cell": {"a": 5.207}, "sites": [["Nb", "6c", 0.25, 0, 0.5], ["Al", "2a", 0, 0, 0]]}}, "notes_on_the_results": {"notes": ["Relaxed Nb₃Al: space group Pm-3n, 8 atoms in the primitive cell, 17.53 Å³ per atom, 7.24 g/cm³", "Neighbours: Nb has 10 Nb (2 at 2.60 and 8 at 3.18 Å) and 4 Al at 2.90 Å. Al has 12 Nb at 2.90 Å [icosahedron].", "Formation energy: −0.186 eV per atom, from bcc Nb (space group Im-3m) and fcc Al (space group Fm-3m).", "Magnetism: no moments. No lower state came from starting with parallel or opposed spins.", "Band gap (PBE): none, so it is a metal. The density of states at the Fermi level, averaged over about 0.1 eV, is 1.76 per eV per atom."]}, "run_times": {"this_calculation": ["VASP, PBE single point, 6 runs (8 atoms): from 26 s (32 k-points, spin-polarised, light settings) to 45 s (256 k-points, spin-polarised, light settings) on 16 vCPUs, summing to 3.6 min.", "VASP, PBE single point, 3 runs (16 atoms, 128 k-points, spin-polarised, light settings): 86 s to 2.8 min each on 32 vCPUs (AMD EPYC), summing to 7.0 min.", "The learned potential PET-OMat, finite-difference Hessian to precondition DFT's relaxation (8 atoms): 11 s on 4 vCPUs (AMD EPYC).", "VASP, PBE relaxation (8 atoms, 128 k-points, 2 steps): 35 s on 16 vCPUs (AMD EPYC).", "VASP, PBE single point with band energies (8 atoms, 500 k-points, bands at 48 k-points): 61 s on 16 vCPUs (AMD EPYC).", "Together these used 5.1 vCPU-hours."]}}